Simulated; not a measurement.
{"formula": "TiFeRhAl", "space_group": "F-43m", "property": "point defect", "of": {"defect": "Ge on Al's site"}, "method": {"name": "r²SCAN supercell at one k-point, searched from several starting structures in PBEsol, corrected for its size, and set against HSE06's band edges", "program": "VASP 6.6.1, with our DFT code for the band edges and the permittivity, and pydefect 0.10.1 for the correction"}, "notes": ["Charges from +1 to −1 were calculated, in a supercell of 64 atoms whose images lie 10.3 Å apart. There, at one mean-value k-point, away from Γ, VASP relaxed nine defect structures with PBEsol, and then, with r²SCAN, the best at each charge that the defect held. A relaxation stops, often at its first step in the second functional, once it is predicted to gain under 4 meV more in the first or 8 meV in the second, and that gain is counted. One that runs out of steps may have up to 50 meV left. The size correction (after Kumagai and Oba) uses a static permittivity of 54. Across a direct gap of only 0.40 eV that permittivity may be too large, and so the correction too small.", "Only the nearest neighbours are listed, so longer bonds may be left out. HSE06 may make the gap of a non-magnetic compound of Fe far too wide, as it does pyrite's by over 1 eV, so levels may lie nearer one edge or both than is given. The edges' error also passes into the formation energies of charged states, and of those with a shallow or localised carrier.", "The remaining notes are on the crystal's structure and ground state.", "In an intermetallic compound, boride, carbide or silicide of a transition metal, the gap in r²SCAN can be too wide as well as too narrow."], "structure": {"cell": {"a": 5.924}, "sites": [["Ti", "4a", 0, 0, 0], ["Fe", "4c", 0.25, 0.25, 0.25], ["Rh", "4d", 0.75, 0.75, 0.75], ["Al", "4b", 0.5, 0.5, 0.5]], "relaxed_in": "r²SCAN", "starting_structure": "a calculated one from the Open Quantum Materials Database"}, "values": {"host_band_gap_eV": 1.29, "stable_charges": [1, 0], "transition_levels": [{"charges": "+1/0", "above_valence_band_eV": 1.29, "below_conduction_band_eV": 0.0, "kind": "shallow donor"}], "formation_energy_with_fermi_level_at_valence_band_top_eV": {"+1": 0.57, "0": 1.86}, "formation_energy_with_fermi_level_in_mid_gap_eV": 1.21, "growth_for_these_energies": {"favours_the_defect": "most", "chemical_potentials_from_elements_at_0_K_eV": {"Ge": -1.17, "Al": -0.85}, "in_equilibrium_with": ["solid RhAl from the Materials Project", "solid TiFe₂ (structure by analogy)", "solid Rh₂TiAl from OQMD", "solid Ti₅Ge₃ from the Materials Project"]}}, "ground_state": {"method": "r²SCAN", "program": "our DFT code", "energy_above_hull_meV_per_atom": 0, "magnetic_order": "none"}, "notes_on_the_results": {"notes": ["Aligned by the mean electrostatic potential, HSE06's valence-band top lies 0.39 eV below r²SCAN's, and its conduction-band bottom 0.53 eV above r²SCAN's, whose gap is 0.37 eV with the supercell's settings. Unless it is said below, a deep level stays put while those edges move, so its depth changes by that edge's shift.", "The level (+1/0) is shallow: no deeper state of its electron was found by a search that began in PBEsol, and a hydrogen-like model with a calculated band mass of 0.78 free-electron masses binds it by under 0.01 eV.", "At a charge of +1, it has 4 Fe at 2.55 Å, 4 Rh at 2.57 Å and 6 Ti at 2.97 Å, where Al had 4 Fe at 2.57 Å, 4 Rh at 2.57 Å and 6 Ti at 2.96 Å.", "This method can miss carriers that trap themselves on low-spin Co in its oxides, so it may miss one on Fe and Rh here, and a shallow level may in truth be deep. At a charge of −1 the extra electrons spread widely from each of the search's usual starting structures that settled in PBEsol, whose conduction band lies too low. So three distorted starting structures were relaxed again at a k-point where that band lies 0.24 eV higher. None gave a settled structure with those electrons localised in the gap. A DX centre isn't ruled out."], "on_the_method": {"known_error": "Twenty donors' levels were 0.15 eV from measured ones on average, but the seven deeper than 0.1 eV were 0.4 off and the worst 1.4; formation energies were 0.5 eV off for Schottky and Frenkel pairs, nearly all in halides, and a like calculation of neutral oxygen vacancies was 0.8 eV off."}}, "run_times": {"this_property": ["Our DFT code, r²SCAN single point (4 atoms, 6×6×6 k-mesh): 3 s on 4 vCPUs (AMD EPYC).", "Our DFT code, HSE06 single point with band energies (4 atoms, 7×7×7 k-mesh, bands at 3 k-points): 51 s on 16 vCPUs (Intel Xeon).", "Our DFT code, r²SCAN single point with band energies (4 atoms, 7×7×7 k-mesh, bands at 4 k-points): 7 s on 4 vCPUs (Intel Xeon).", "Our DFT code, r²SCAN DFPT Γ-point phonons, permittivity and Born charges with their ground state (4 atoms, 9×9×9 k-mesh, 14×14×14 k-mesh for the density and further k-points of its own for the field's response): 73 s on 4 vCPUs (AMD EPYC).", "pydefect, finite-size charge corrections, 7 runs: 2 s each on 4 vCPUs (AMD EPYC), summing to 14 s.", "Its runs, timed or not, include those on the perfect crystal, and any on an element, but not those behind its hull of competing phases."]}}